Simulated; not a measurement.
{"material": "amorphous AlN", "defect": "Se in place of Al", "method": "These results are calculated by density functional theory, in the hybrid HSE06 unless a key names another functional. The film is modelled by 6 periodic cells, with no surface, which were chosen from 12 for a low energy and a wide gap. First the learned potential PET-MAD-S 1.6 quenched them from the melt at about 100 K/ps, with springs to keep hot anions from pairing. r²SCAN then aged each by keeping whichever of over 100 local disturbances lowered it, and r²SCAN+rVV10 relaxed it to zero stress. Plain r²SCAN then relaxed its atoms once more. Each site is a random Al atom of a cell. The film only relaxes about the defect, and isn't melted or annealed with it, so an impurity that was there during growth may be bonded otherwise. Our plane-wave PAW DFT code relaxed each charge at fixed volume and spin, first in r²SCAN (500 eV) from distorted starts and from the neighbouring charges' structures, and then in HSE06 (450 eV) from the best of those, and at some sites also from the bond that two holes make in the cell with nothing added, at the k-point (¼, ¼, ¼), with Γ too for the band edges. Spin–orbit coupling and zero-point motion are left out. Charged cells have Kumagai and Oba's correction, and vertical levels that of Gake et al., both in our own code, with the film's dielectric constants from perturbation theory in r²SCAN, at Γ in one to three of its cells. A carrier that is trapped away from the defect gets a point charge of its own, even in a neutral cell. Where such a neutral has one pair and no spin, the defect's point charge is shifted by the dipole of the ions' moves. With a distant carrier the correction is rough, and can be off by more than the error stated below.", "known_error": "In our tests, mostly on vacancies, H and main-group guests in oxides and nitrides, a site's thermodynamic level in HSE06 moved by 0.05 eV in VASP at the same structures (root mean square), by 0.2 in a cell four times as large, and by 0.2 with 60% more starts, which moved a mean of six sites by 0.1. Most hardly moved, and a few by 1 eV or more. Those starts moved HSE06's vertical levels by 0.4 eV, and formation energies in both HSE06 and r²SCAN by 0.2, apart from two sites in Si₃N₄. Where we compared them, HSE06's gaps of such cells lay from about 1.5 eV under measured ones (SiO₂ and AlN) to about 1 over (Nb₂O₅), so whether a level near an edge is in a real film's gap isn't settled.", "check_against_measurements": "We found no measured level of an identified defect in an amorphous nitride. In HSE06, eleven vertical levels in amorphous oxides were 0.9 eV from measured absorption, photoemission and detrapping energies (root mean square), which misses our bar of 0.6, though an absorption also has the attraction that these leave out. The error in a change was 1.2 eV, against 2.1 for predicting none. HSE06's thermodynamic levels in two silicate glasses failed against redox potentials in melts: under 80% of pairs were in order, and changes were worse than predicting none. A melt compensates each charge and these cells don't, and the errors follow the defect's charge, by about 1 eV for each unit.", "definitions": "A level is the Fermi level at which two relaxed charges are equal in energy, whatever barrier lies between them. A vertical level keeps the atoms of its first charge, and has no attraction between electron and hole. Each method's edges are its own highest filled and lowest empty levels of the same cell with nothing added. They can be tail states, and they and the film's own traps can lie on the miscoordinated atoms that a fast quench leaves. U is the level at which a charge gains an electron less that at which it loses one. It is given only at sites where every carrier is on or beside the defect, and the spin on the Se changes in both steps with no bond between anions made or broken, so its mean needn't be the difference of the mean levels. A carrier counts as spread if under about half of it lies in a sphere of 15 atoms' volume. So small a cell can't hold a shallow, hydrogen-like state. A state with no unpaired electron is spin-restricted. Some vertical levels' final states were also tried with two unpaired electrons, of parallel or opposed spins, and the lowest that is on or beside the defect counts. Each method has its own state of each charge, which is the lowest that it found before any correction, except that one with a spread carrier has to be 0.7 eV lower to count, and one with a carrier trapped elsewhere 0.5 eV. Charges that weren't tried can be lower, as the film itself can trap further carriers. A bond is any contact within 0.45 Å of the covalent radii's sum that no third atom bridges at over 80°. But two cations, or two anions, that have two N or O neighbours in common count as bonded only if they share a filled orbital near the gap. Formation energies have the Fermi level at the method's own valence edge, and exchange atoms with trigonal Se and fcc Al. They leave out what the glass itself gained, where undoing the defect shows a gain. If the Se held all the change, its formal valence would be the charge plus 3. An atom's spin or share is that in its Voronoi cell. Where a state lists contacts between the film's cations, two that have an N or O neighbour in common appear only if they share a filled orbital near the gap. A real bond can be missing from that list.", "charges_tried": ["+3", "+2", "+1", "0"], "site": "2 of 6", "place_angstrom": [9.69, 9.72, 7.01], "bonds_of_the_Al_that_was_there_in_r2scan": "N at 1.83, N at 1.83, N at 1.85, N at 1.92 Å", "the_host_cells_atoms_by_number_of_bonds_in_r2scan": {"Al": {"4": 53, "5": 1}, "N": {"3": 3, "4": 47, "5": 4}}, "structure_before_relaxing_made_from_the_r2scan_host": {"lattice_angstrom": [[10.742, 0.172, 0.075], [0.171, 10.471, 0.019], [0.075, 0.019, 10.5]], "positions_angstrom": {"Al1": [7.96, 9.55, 8.85], "Al2": [1.44, 8.72, 1.85], "Al3": [10.16, 3.33, 4.6], "Al4": [1.28, 1.57, 2.38], "Al5": [2.78, 4.2, 3.59], "Al6": [6.83, 9.28, 5.99], "Al7": [10.4, 0.65, 5.07], "Al8": [3.72, 4.51, 6.25], "Al9": [6.94, 7.58, 0.32], "Al10": [4.84, 2.05, 5.24], "Al11": [8.0, 5.12, 9.97], "Al12": [9.15, 7.67, 5.15], "Al13": [3.3, 7.26, 6.69], "Al14": [6.4, 3.87, 7.47], "Al15": [8.23, 5.8, 2.76], "Al16": [6.17, 9.57, 2.76], "Al17": [10.28, 2.61, 10.4], "Al18": [5.05, 0.64, 0.09], "Al19": [1.23, 2.84, 7.43], "Al20": [0.98, 8.17, 5.29], "Al21": [10.29, 7.04, 7.98], "Al22": [7.89, 0.33, 0.85], "Al23": [9.66, 4.16, 7.92], "Al24": [7.35, 6.65, 7.87], "Al25": [6.03, 6.6, 5.17], "Al26": [0.75, 3.98, 2.06], "Al27": [9.0, 8.18, 1.91], "Al28": [2.38, 1.64, 5.2], "Al29": [8.74, 3.0, 1.98], "Al30": [2.7, 0.1, 10.37], "Al31": [10.61, 9.78, 9.91], "Al32": [7.98, 2.14, 9.49], "Al33": [5.94, 2.25, 2.35], "Al34": [1.61, 10.34, 7.5], "Al35": [5.25, 5.43, 2.08], "Al36": [3.67, 3.27, 0.72], "Al37": [10.5, 6.81, 0.25], "Al38": [5.08, 8.67, 8.66], "Al39": [6.81, 4.18, 4.36], "Al40": [0.39, 6.34, 3.15], "Al41": [6.09, 0.75, 7.74], "Al42": [3.8, 10.45, 2.84], "Al43": [4.26, 8.19, 0.99], "Al44": [1.86, 4.78, 9.13], "Al45": [0.87, 5.23, 5.67], "Al46": [8.82, 1.64, 6.78], "Al47": [7.56, 1.15, 4.05], "Al48": [3.49, 7.35, 3.75], "Al49": [4.03, 9.53, 5.79], "Al50": [2.53, 5.95, 1.22], "Al51": [3.65, 2.29, 8.17], "Al52": [4.74, 5.85, 9.6], "Al53": [2.29, 7.85, 9.4], "N54": [0.79, 4.61, 3.87], "N55": [3.53, 5.72, 2.81], "N56": [0.39, 3.41, 9.02], "N57": [9.34, 7.14, 3.39], "N58": [7.48, 7.48, 6.11], "N59": [5.32, 9.75, 7.14], "N60": [4.55, 7.74, 5.32], "N61": [1.57, 7.81, 3.53], "N62": [0.93, 6.51, 9.1], "N63": [2.83, 3.93, 7.79], "N64": [2.39, 3.09, 2.1], "N65": [3.68, 1.76, 9.99], "N66": [10.7, 3.88, 6.39], "N67": [8.13, 2.98, 7.82], "N68": [7.93, 10.48, 7.16], "N69": [1.64, 9.71, 9.27], "N70": [3.88, 7.24, 8.48], "N71": [10.51, 8.65, 0.97], "N72": [5.34, 3.69, 1.46], "N73": [2.52, 7.71, 0.72], "N74": [2.37, 1.4, 7.1], "N75": [3.26, 4.91, 10.36], "N76": [5.11, 0.66, 1.93], "N77": [10.51, 0.79, 7.04], "N78": [9.68, 8.77, 8.57], "N79": [5.3, 2.29, 7.2], "N80": [2.29, 8.91, 6.43], "N81": [6.5, 5.85, 3.45], "N82": [7.02, 9.94, 4.32], "N83": [5.84, 4.86, 5.97], "N84": [10.11, 9.33, 5.25], "N85": [6.37, 5.2, 8.84], "N86": [0.86, 1.57, 4.19], "N87": [4.47, 8.69, 2.73], "N88": [8.46, 3.47, 0.13], "N89": [6.22, 2.47, 4.19], "N90": [2.58, 5.88, 5.79], "N91": [8.96, 5.8, 8.41], "N92": [6.87, 8.1, 9.02], "N93": [9.37, 0.86, 10.11], "N94": [3.4, 3.2, 4.99], "N95": [10.62, 6.93, 6.13], "N96": [10.56, 2.64, 1.69], "N97": [3.75, 0.51, 4.64], "N98": [8.46, 6.46, 0.81], "N99": [8.97, 1.82, 4.99], "N100": [5.36, 6.72, 0.66], "N101": [0.66, 5.66, 1.41], "N102": [6.74, 0.72, 9.64], "N103": [7.73, 1.5, 2.19], "N104": [7.48, 9.09, 1.38], "N105": [2.2, 10.48, 1.74], "N106": [8.65, 4.13, 3.47], "N107": [4.48, 9.54, 10.19], "Se108": [9.69, 9.72, 7.01]}}, "gap_in_hse06_ev": 3.49, "gap_in_r2scan_ev": 2.74, "levels": [{"charges": "+3/+2", "above_valence_edge_in_hse06_ev": 0.55, "below_conduction_edge_in_hse06_ev": 2.94, "above_valence_edge_in_r2scan_ev": -0.15, "notes_on_hse06": ["Here a carrier lies mainly on the film's atoms beyond the defect's first neighbours at charge +3, in a trap that the film has anyway or that the defect made."]}, {"charges": "+2/+1", "above_valence_edge_in_hse06_ev": -0.08, "below_conduction_edge_in_hse06_ev": 3.57, "above_valence_edge_in_r2scan_ev": -0.63, "notes_on_hse06": ["Here it lies below the valence edge, so charge +2 is at best metastable.", "Here the spin changes on the atoms beside the Se, and hardly on the Se itself."]}, {"charges": "+1/0", "above_valence_edge_in_hse06_ev": 1.57, "below_conduction_edge_in_hse06_ev": 1.92, "above_valence_edge_in_r2scan_ev": 0.86}, {"charges": "+3/+1", "above_valence_edge_in_hse06_ev": 0.23, "below_conduction_edge_in_hse06_ev": 3.26, "above_valence_edge_in_r2scan_ev": -0.39, "notes_on_hse06": ["Here a carrier lies mainly on the film's atoms beyond the defect's first neighbours at charge +3, in a trap that the film has anyway or that the defect made."]}], "vertical_levels": [{"from_charge": "+2", "to_charge": "+1", "above_valence_edge_in_hse06_ev": 1.24, "below_conduction_edge_in_hse06_ev": 2.25}, {"from_charge": "+1", "to_charge": "0", "above_valence_edge_in_hse06_ev": 3.48, "below_conduction_edge_in_hse06_ev": 0.01}, {"from_charge": "0", "to_charge": "+1", "above_valence_edge_in_hse06_ev": -0.1, "below_conduction_edge_in_hse06_ev": 3.59, "notes_on_hse06": ["Here it lies within the valence band."]}], "states_in_hse06": [{"charge": "+3", "unpaired_electrons": 0, "carriers": "some trapped elsewhere in the film", "lowest_of_the_charges_tried_at_fermi_levels": "below 0.23 eV", "formation_energy_in_r2scan_ev": 6.46, "correction_included_in_hse06_ev": 2.15, "bonds_of_the_added_Se": "N at 1.77, N at 1.78, N at 1.84, Al at 2.69 Å", "new_bonds_between_anions": ["N63–N90 at 1.59 Å"], "trapped_pairs": [{"what": "two holes, in a new bond", "mainly_on": [{"atom": "N63", "from_the_added_atom_angstrom": 6.4, "bonds": "N at 1.59, Al at 1.95, Al at 1.95, Al at 2.05, Al at 2.32 Å"}, {"atom": "N90", "from_the_added_atom_angstrom": 5.4, "bonds": "N at 1.59, Al at 1.87, Al at 1.91, Al at 1.92 Å"}]}], "other_minima": [{"uncorrected_energy_over_this_in_hse06_ev": 0.52, "unpaired_electrons": 0, "carriers": "on or beside the defect"}, {"uncorrected_energy_over_this_in_hse06_ev": 0.77, "unpaired_electrons": 2}], "unpaired_electrons_tried_in_either_method": [0, 2], "starts": {"HSE06": 3, "r²SCAN": 17}, "largest_force_ev_per_angstrom": 0.024, "relaxed_positions_of_atoms_that_moved_over_0.15_angstrom": {"Al1": [7.92, 9.7, 9.05], "Al7": [10.3, 0.61, 4.82], "Al8": [4.06, 4.37, 6.12], "Al9": [7.11, 7.58, 0.46], "Al10": [4.82, 1.93, 5.14], "Al13": [3.25, 7.17, 6.81], "Al19": [1.17, 2.99, 7.39], "Al20": [0.97, 8.3, 5.1], "Al22": [8.04, 0.29, 1.02], "Al27": [9.35, 8.69, 2.64], "Al37": [10.35, 6.85, 0.44], "Al44": [1.74, 4.88, 9.22], "N60": [4.41, 7.54, 5.35], "N61": [1.7, 7.7, 3.52], "N62": [0.87, 6.58, 9.22], "N63": [2.61, 4.29, 7.58], "N71": [10.53, 8.71, 1.14], "N74": [2.2, 1.48, 7.12], "N77": [10.43, 0.46, 6.89], "N84": [10.12, 9.35, 4.38], "N90": [2.56, 5.43, 6.48], "N95": [10.71, 7.06, 6.13], "N104": [7.66, 9.08, 1.59], "Se108": [9.54, 9.5, 7.03]}}, {"charge": "+2", "unpaired_electrons": 1, "carriers": "on or beside the defect", "formation_energy_in_r2scan_ev": 6.31, "correction_included_in_hse06_ev": 0.98, "bonds_of_the_added_Se": "N at 1.79, N at 1.79, N at 1.79, Al at 2.70 Å", "atoms_with_most_spin": [{"atom": "N84", "spin": 0.7, "from_the_added_atom_angstrom": 2.4, "bonds": "Al at 1.83, Al at 1.93, Al at 1.99 Å"}], "other_minima": [{"uncorrected_energy_over_this_in_hse06_ev": -0.33, "unpaired_electrons": 1, "carriers": "some trapped elsewhere in the film"}], "unpaired_electrons_tried_in_either_method": [1], "starts": {"HSE06": 2, "r²SCAN": 20}, "largest_force_ev_per_angstrom": 0.032, "relaxed_positions_of_atoms_that_moved_over_0.15_angstrom": {"Al1": [7.91, 9.68, 9.06], "Al6": [6.41, 8.94, 5.77], "N60": [4.68, 7.8, 5.35], "N68": [8.03, 10.61, 7.37], "N77": [10.43, 0.5, 6.94], "N84": [10.25, 9.32, 4.78], "Se108": [9.46, 9.59, 7.0]}}, {"charge": "+1", "unpaired_electrons": 0, "carriers": "on or beside the defect", "lowest_of_the_charges_tried_at_fermi_levels": "above 0.23 eV and below 1.57 eV", "formation_energy_in_r2scan_ev": 5.68, "correction_included_in_hse06_ev": 0.35, "bonds_of_the_added_Se": "N at 1.78, N at 1.80, N at 1.80, Al at 2.64 Å", "unpaired_electrons_tried_in_either_method": [0, 2], "starts": {"HSE06": 1, "r²SCAN": 22}, "largest_force_ev_per_angstrom": 0.008, "relaxed_positions_of_atoms_that_moved_over_0.15_angstrom": {"Al1": [7.93, 9.67, 9.08], "Al6": [6.37, 8.93, 5.78], "Al7": [10.29, 0.61, 4.81], "Al9": [7.09, 7.56, 0.44], "Al20": [0.96, 8.27, 5.09], "Al25": [6.03, 6.44, 5.15], "Al27": [9.32, 8.71, 2.59], "Al37": [10.35, 6.83, 0.4], "N68": [8.02, 10.59, 7.38], "N74": [2.2, 1.41, 7.1], "N77": [10.4, 0.4, 6.84], "N84": [10.11, 9.37, 4.33], "N95": [10.64, 7.11, 6.12], "N98": [8.45, 6.29, 0.75], "N104": [7.64, 9.09, 1.54], "Se108": [9.41, 9.52, 7.0]}}, {"charge": "0", "unpaired_electrons": 1, "carriers": "on or beside the defect", "lowest_of_the_charges_tried_at_fermi_levels": "above 1.57 eV", "formation_energy_in_r2scan_ev": 6.54, "bonds_of_the_added_Se": "N at 1.78, N at 1.81, Al at 2.69, Al at 2.77 Å", "atoms_with_most_spin": [{"atom": "Se108", "spin": 0.47}, {"atom": "N68", "spin": 0.12, "from_the_added_atom_angstrom": 2.4, "bonds": "Al at 1.87, Al at 1.88, Al at 1.89, Al at 1.96 Å"}], "other_minima": [{"uncorrected_energy_over_this_in_hse06_ev": 0.17, "unpaired_electrons": 1}], "unpaired_electrons_tried_in_either_method": [1], "starts": {"HSE06": 2, "r²SCAN": 27}, "largest_force_ev_per_angstrom": 0.024, "relaxed_positions_of_atoms_that_moved_over_0.15_angstrom": {"Al7": [10.3, 0.61, 4.85], "Al9": [7.1, 7.59, 0.42], "Al20": [0.98, 8.22, 5.12], "Al27": [9.31, 8.73, 2.61], "Al31": [10.63, 9.8, 10.06], "Al37": [10.35, 6.85, 0.41], "Al46": [8.71, 1.52, 6.76], "N68": [7.79, 10.53, 7.21], "N71": [10.53, 8.71, 1.13], "N77": [10.43, 0.55, 6.93], "N78": [9.66, 8.78, 8.73], "N84": [10.12, 9.35, 4.41], "N98": [8.46, 6.31, 0.74], "N104": [7.64, 9.08, 1.55], "Se108": [9.9, 9.38, 7.04]}}]}